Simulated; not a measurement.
{"formula": "SrMg2V2O8", "space_group": "I4_1cd", "property": "surface energy and band edges", "of": {"face": "(1 1 0)", "terminations": ["half a plane of Sr2Mg2O2, with O at 0.20 Å, 2 O at 1.24 Å, MgV2O4 at 1.44 Å, MgV2O4 at 2.85 Å, 2 O at 3.04 Å, O at 4.09 Å, Sr2Mg2O2 at 4.30 Å and O at 4.52 Å beneath it as cut", "half a plane of Sr2Mg2O2, with O at 0.20 Å, 2 O at 1.24 Å, MgV2O4 at 1.44 Å, MgV2O4 at 2.85 Å, 2 O at 3.04 Å, O at 4.09 Å, Sr2Mg2O2 at 4.30 Å and O at 4.52 Å beneath it as cut"]}, "method": {"name": "r²SCAN on a slab", "program": "dft"}, "notes": ["The cut leaves half of one plane on each side, and a face that ends in a whole plane can have very different values.", "The slab's two sides end in the same planes, but their atoms may lie differently, so its energy and stress are their means, and any pair of numbers has one for each.", "The slab is bare and stoichiometric. A learned potential (PET-OMat) chose its cut.", "The remaining notes are on the crystal's structure and ground state.", "In our tests on thirteen oxides of pentavalent V, the gap in r²SCAN was from 13% narrower than the measured one to 30% wider, and more often wider."], "caution": "Some of these results are doubtful; see the notes after them.", "values": {"mean_surface_energy_J_per_m2": null, "ionisation_energy_eV": null, "electron_affinity_eV": null}, "structure": {"cell": {"a": 12.23, "c": 8.446}, "sites": [["Sr", "8a", 0, 0, 0], ["Mg", "16b", 0.1662, 0.1688, 0.2825], ["V", "16b", 0.0807, 0.2604, 0.9129], ["O", "16b", 0.001, 0.1723, 0.3165], ["O", "16b", 0.0024, 0.3538, 0.5032], ["O", "16b", 0.157, 0.1821, 0.043], ["O", "16b", 0.16, 0.3305, 0.7763]], "relaxed_in": "r²SCAN", "starting_structure": "a calculated one from the Materials Cloud three-dimensional crystals database, as copied in the data set Massive Atomic Diversity", "slab": {"atoms": 156, "thickness_A": 25.9, "surface_cell": {"a": 8.45, "b": 9.62, "gamma": 64.0}}}, "ground_state": {"method": "r²SCAN", "program": "dft", "energy_above_hull_meV_per_atom": 0, "magnetic_order": "none"}, "notes_on_the_results": {"notes": ["As cut, the slab has an electric field inside, from a polar cut or from charge that passes between its sides, and it wasn't relaxed. Another termination of this face needn't have one. Such a field tilts a slab's levels, and makes its energy depend on its thickness. So its figures are unreliable, and none is given as a value.", "The cut breaks 13.7 Mg–O (2.03 to 2.14 Å) and 13.7 Sr–O (2.62 to 2.96 Å) bonds per nm², besides 2.7 Sr–O (3.40 Å) contacts, for the two new faces together."], "on_the_method": {"known_error": "None applies, since it gives no value."}}, "run_times": {"this_property": ["The learned potential PET-OMat, first guess at the structure, which DFT may not use (52 atoms): 12 s on 4 vCPUs (Intel Xeon).", "The learned potential PET-OMat, screening and relaxations of candidate slabs, 8 runs: from 8 s (at most 128 atoms) to 13 min (at most 200 atoms, 5 faces) on 16 vCPUs, summing to 39 min.", "r²SCAN single point, 15 runs: from 38 s (104 atoms, 4 k-points, cell with vacuum) to 22 min (156 atoms, 36 k-points, cell with vacuum) on 16 vCPUs (Intel Xeon), summing to 95 min.", "r²SCAN single point (52 atoms, 24 k-points): 63 s on 4 vCPUs (Intel Xeon).", "r²SCAN single point, 2 runs (260 atoms, 24 k-points, cell with vacuum): 14 to 19 min each on 32 vCPUs (Intel Xeon).", "r²SCAN single point, 2 runs (52 atoms): 35 s (3×3×3 k-mesh) and 67 s (36 k-points) on 4 vCPUs (Intel Xeon 6975P-C).", "r²SCAN single point (52 atoms, 42 k-points): 30 s on 16 vCPUs (AMD EPYC).", "r²SCAN relaxation in a fixed cell, 2 runs (4 k-points, cell with vacuum): 1.9 min (104 atoms, 7 steps) and 2.4 min (156 atoms, 5 steps) on 16 vCPUs (Intel Xeon).", "r²SCAN single point with band energies (156 atoms, 9 k-points, bands at 17 k-points, cell with vacuum): 4.9 min on 16 vCPUs (Intel Xeon).", "r²SCAN single point with band energies (52 atoms, 3×3×3 k-mesh, bands at 1 k-point): 69 s on 4 vCPUs (Intel Xeon).", "HSE06 single point with band energies (52 atoms, 3×3×3 k-mesh, bands at 2 k-points): 1.9 min on 32 vCPUs (AMD EPYC).", "HSE06 single point (104 atoms, 4 k-points, cell with vacuum): 4.8 min on 16 vCPUs (Intel Xeon).", "Together these used 58 vCPU-hours.", "These runs were for 6 cuts of its faces together."]}}